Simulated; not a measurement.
{"material": "amorphous SiO₂/largely crystalline HfO₂ with an oxide layer of Tm, at 3.6×10¹⁴ cations/cm²", "family": "thinner and thicker dipole layers between amorphous silica and largely crystalline hafnia", "design": {"dopant": "Tm", "codopant": null, "share": 50, "cations": 4}, "added_cations_1e14_per_cm2": {"Tm": 3.63}, "method": "Learned potentials made this structure. NEP89 quenched the two films, and PET-MAD relaxed them, and then, with every mass set to 25 u, melted the middle of the stack at 5000 K, held it at 3200 K for 4.5 ps, cooled it to 1400 K in 9 ps and then to 100 K, and relaxed it. r²SCAN in our DFT code at 500 eV (PAW, Γ point, dipole correction) then relaxed it for up to 12 steps, towards 0.12 eV/Å. Atoms tagged 0 stayed where the potentials put them, and those tagged 2 moved as one body. The undoped stacks' and crystalline oxides' values were calculated beforehand in our DFT code, with the same PAW files. A threshold shift is the vacuum step of a blank, which is the same stack with a layer of HfO₂, less this stack's. The learned potential is poor for open 4f shells, so it melted Lu in place of Tm, and only the DFT relaxation tells the two apart. There Tm is trivalent, with its 4f electrons held in the core, so their levels are left out of the gap. The blank's layer has as many cations as this one. What HSE06 adds to the blank is taken from a blank with eight. No cell was tested for whether bonds still join the silica to the hafnia.", "check_against_measurements": "At this dose the method failed its check. With La, Al and Y, mean shifts from the blank were 0.165 V off, where predicting no shift gives 0.166, though the three came out in the measured order. From the stack with no layer, which wasn't the check's zero, they were 0.05 V off. The measured values were interpolated or scaled from other doses, and the other elements and quantities are unchecked at this one. No measured shift was compared for Tm.", "limits": "There is no silicon channel, gate metal or fixed charge, and the layer was put at the interface by hand. The potentials have no explicit long-range electrostatics. PET-MAD's energies favour large dipoles more than r²SCAN's do, so it probably exaggerates differences between layers. The slab's free faces can set its gap. The melt's height is fixed by an assumed volume for each oxide, which the added thickness mostly repeats.", "note": "This is one small glass. Its step scatters from glass to glass by 0.6 to 1.2 V, depending on the layer, so only the mean of many is a prediction. A state's shares are as our DFT code divides it among the atoms, and another division would give other shares.", "caution": "Some of these results are doubtful; see the notes after them.", "zero_of_the_shifts": "The blank only adds HfO₂ to HfO₂, which should shift nothing, yet its vacuum step lies 0.21 ± 0.05 V from that of the stack with no layer, for an unknown cause. So the zero of these shifts is unsure by about that much, and those from the blank were mostly more negative than the measured ones. This layer's mean shift is negative from the blank and positive from the stack with no layer, so the calculation doesn't show which way it moves a threshold.", "threshold_shift_of_all_cells_V": {"mean": -0.012, "standard_error": 0.068, "cells": 128, "mean_from_the_stack_with_no_layer": 0.201}, "r2SCAN": {"vacuum_step_hafnia_less_silica_eV": -1.281, "slab_gap_eV": 4.524, "highest_filled_state_shares": {"O": 0.95, "Si": 0.0, "Hf": 0.05, "Tm": 0.0}, "lowest_empty_state_shares": {"O": 0.41, "Si": 0.0, "Hf": 0.58, "Tm": 0.01}, "threshold_shift_V": -0.598, "largest_force_left_eV_per_angstrom": 0.11, "dopants": {"Tm": {"effective_coordination_number": 5.2, "oxygen_bond_angstrom": 2.233, "share_of_its_oxygens_on_Si": 0.48, "share_of_its_oxygens_on_Hf": 0.76}}, "Si_O_Si_bridges": 43, "oxygens_on_one_Si": 10, "O_O_bonds": 0}, "structure_from_the_learned_potentials": {"cell_angstrom": [10.5, 10.5, 28.0], "elements": "O Si Si O O Si Si O O Si O O O O O O Si Si O O O O O Si O O O O O Si O O Si Si Si O O O O O Si O Si O O Si O Si O O O O O O Si Si Si O Si O Si O O O O O Si Si Si O O O O O Hf O O O O O Hf O Hf O Hf O O O O Hf O O O O O Hf O Hf Hf O Hf O O Hf Hf O O O O Hf O O Hf O O Hf Hf O Hf Hf O Hf Hf O O O Hf O O O O Hf O Hf O O Hf Hf O O O O O O Tm O O O Tm Tm Tm O O O", "tags": "1000100101101101111100110000111110100111001011001001100111001011001001112222122121212212112222211222212112121122122112121111112121122112221111111111111111", "positions_angstrom": [[0.88, 3.882, 10.67], [0.858, 0.258, 6.745], [0.683, 7.931, 6.397], [0.767, 7.976, 8.027], [7.219, 1.698, 13.41], [5.648, 7.048, 6.651], [1.409, 3.101, 6.81], [4.571, 5.968, 12.595], [6.904, 7.275, 5.599], [1.643, 0.044, 11.498], [3.697, 8.508, 14.963], [8.52, 2.298, 8.272], [4.979, 2.67, 12.469], [5.551, 0.147, 12.017], [2.857, 6.079, 8.117], [2.475, 10.464, 12.829], [2.977, 5.663, 12.464], [6.185, 1.655, 12.173], [9.347, 7.628, 11.559], [1.875, 9.285, 10.414], [10.346, 3.455, 6.552], [1.143, 9.414, 5.863], [2.595, 4.178, 12.858], [9.427, 9.27, 11.207], [4.306, 6.373, 5.996], [8.108, 4.556, 7.051], [7.948, 8.412, 7.684], [8.141, 2.042, 5.799], [7.941, 9.73, 11.592], [7.767, 2.695, 9.7], [10.346, 2.934, 12.938], [2.497, 6.144, 10.955], [5.554, 6.549, 11.458], [8.178, 8.204, 6.063], [6.36, 9.514, 11.246], [1.36, 10.481, 8.268], [1.685, 6.778, 5.869], [1.943, 1.494, 10.694], [6.276, 9.502, 9.637], [2.201, 6.567, 13.634], [8.206, 0.493, 6.353], [6.148, 6.028, 7.8], [0.311, 2.825, 14.495], [6.993, 0.261, 7.448], [9.575, 5.27, 11.976], [2.582, 7.372, 15.056], [1.627, 2.932, 8.397], [8.802, 3.104, 6.876], [9.854, 9.328, 9.652], [5.395, 8.51, 7.381], [6.852, 3.969, 9.302], [8.948, 3.095, 10.707], [4.858, 6.166, 10.025], [9.749, 0.4, 6.867], [2.838, 5.842, 6.523], [2.003, 2.965, 9.959], [8.581, 6.249, 11.039], [7.086, 6.008, 11.616], [6.639, 9.308, 8.116], [1.596, 1.596, 6.177], [10.094, 3.729, 11.593], [2.412, 4.269, 6.237], [5.712, 8.125, 11.708], [6.827, 1.779, 10.626], [9.667, 7.594, 5.874], [8.064, 9.692, 5.358], [3.365, 5.583, 9.651], [0.899, 9.18, 9.118], [7.376, 5.182, 8.368], [8.442, 5.988, 9.422], [1.836, 2.263, 14.604], [3.332, 3.949, 9.867], [4.539, 6.513, 20.831], [4.209, 8.262, 22.642], [3.061, 10.013, 22.216], [7.018, 4.763, 22.595], [8.75, 2.921, 16.974], [9.462, 8.266, 22.639], [7.061, 10.016, 20.636], [0.69, 1.186, 19.019], [0.397, 1.263, 21.109], [0.612, 8.36, 18.902], [5.654, 4.762, 21.117], [8.383, 8.097, 18.108], [3.064, 3.012, 22.213], [1.766, 4.768, 22.592], [3.392, 10.175, 16.953], [7.067, 6.507, 20.634], [6.291, 2.544, 16.738], [7.349, 9.979, 18.436], [4.537, 3.013, 20.823], [4.535, 10.016, 20.831], [9.788, 6.516, 20.826], [1.764, 1.263, 22.582], [9.461, 4.768, 22.642], [2.061, 10.0, 18.525], [5.97, 8.334, 18.976], [8.317, 6.513, 22.219], [5.652, 1.265, 21.12], [9.459, 1.259, 22.637], [8.315, 3.014, 22.224], [9.863, 1.678, 15.167], [1.811, 3.017, 20.629], [2.226, 3.048, 18.599], [4.501, 4.928, 17.006], [7.067, 3.014, 20.637], [3.106, 5.011, 18.545], [9.787, 3.017, 20.833], [8.468, 1.208, 18.754], [10.022, 1.26, 17.356], [9.781, 10.013, 20.821], [7.02, 8.263, 22.587], [10.064, 4.553, 17.244], [1.811, 10.01, 20.628], [1.816, 6.512, 20.629], [7.277, 2.974, 18.459], [7.089, 6.539, 18.52], [4.206, 1.268, 22.641], [3.794, 2.986, 14.029], [3.063, 6.512, 22.217], [3.205, 1.247, 18.837], [4.657, 1.27, 17.269], [1.84, 6.62, 18.484], [3.694, 3.052, 17.192], [0.637, 4.711, 18.994], [9.062, 7.448, 15.248], [0.402, 4.767, 21.114], [0.838, 2.934, 17.151], [1.768, 8.265, 22.586], [10.479, 4.411, 15.064], [3.137, 8.175, 18.518], [8.315, 10.012, 22.218], [7.018, 1.267, 22.596], [9.934, 8.404, 16.737], [8.389, 4.985, 18.304], [4.208, 4.759, 22.636], [0.401, 8.267, 21.111], [5.65, 8.264, 21.117], [0.276, 6.458, 17.118], [5.935, 1.291, 18.979], [5.882, 4.65, 18.828], [8.704, 10.246, 16.687], [0.798, 10.142, 16.848], [4.265, 1.298, 15.124], [7.638, 1.442, 15.382], [5.82, 6.529, 16.968], [6.072, 10.162, 16.89], [0.04, 10.207, 11.941], [2.557, 0.019, 14.912], [10.361, 6.411, 14.11], [4.684, 8.421, 17.019], [1.09, 8.021, 15.208], [4.529, 4.422, 15.106], [3.004, 6.462, 16.383]]}, "structure_after_r2SCAN": {"cell_angstrom": [10.5, 10.5, 28.0], "elements": "O Si Si O O Si Si O O Si O O O O O O Si Si O O O O O Si O O O O O Si O O Si Si Si O O O O O Si O Si O O Si O Si O O O O O O Si Si Si O Si O Si O O O O O Si Si Si O O O O O Hf O O O O O Hf O Hf O Hf O O O O Hf O O O O O Hf O Hf Hf O Hf O O Hf Hf O O O O Hf O O Hf O O Hf Hf O Hf Hf O Hf Hf O O O Hf O O O O Hf O Hf O O Hf Hf O O O O O O Tm O O O Tm Tm Tm O O O", "tags": "1000100101101101111100110000111110100111001011001001100111001011001001112222122121212212112222211222212112121122122112121111112121122112221111111111111111", "positions_angstrom": [[0.808, 3.951, 10.544], [0.858, 0.258, 6.745], [0.683, 7.931, 6.397], [0.767, 7.976, 8.027], [7.175, 1.799, 13.236], [5.648, 7.048, 6.651], [1.409, 3.101, 6.81], [4.524, 5.962, 12.539], [6.904, 7.275, 5.599], [1.618, 0.077, 11.45], [3.677, 8.583, 14.737], [8.52, 2.298, 8.272], [4.887, 2.679, 12.286], [5.526, 0.138, 11.984], [2.857, 6.079, 8.117], [2.508, 10.526, 12.732], [2.932, 5.686, 12.362], [6.106, 1.669, 12.041], [9.358, 7.614, 11.572], [1.871, 9.296, 10.406], [10.346, 3.455, 6.552], [1.143, 9.414, 5.863], [2.502, 4.208, 12.718], [9.421, 9.265, 11.21], [4.306, 6.373, 5.996], [8.108, 4.556, 7.051], [7.948, 8.412, 7.684], [8.141, 2.042, 5.799], [7.93, 9.701, 11.596], [7.734, 2.672, 9.667], [10.387, 2.883, 12.781], [2.471, 6.195, 10.868], [5.531, 6.553, 11.432], [8.178, 8.204, 6.063], [6.348, 9.499, 11.243], [1.36, 10.481, 8.268], [1.685, 6.778, 5.869], [1.87, 1.538, 10.671], [6.289, 9.466, 9.637], [2.135, 6.616, 13.48], [8.206, 0.493, 6.353], [6.148, 6.028, 7.8], [0.271, 2.862, 14.348], [6.993, 0.261, 7.448], [9.532, 5.252, 11.925], [2.551, 7.467, 14.849], [1.627, 2.932, 8.397], [8.802, 3.104, 6.876], [9.849, 9.318, 9.655], [5.395, 8.51, 7.381], [6.852, 3.969, 9.302], [8.884, 3.053, 10.702], [4.86, 6.171, 9.993], [9.749, 0.4, 6.867], [2.838, 5.842, 6.523], [1.978, 3.005, 9.951], [8.558, 6.253, 11.017], [7.067, 6.021, 11.594], [6.639, 9.308, 8.116], [1.596, 1.596, 6.177], [10.059, 3.733, 11.5], [2.412, 4.269, 6.237], [5.686, 8.121, 11.712], [6.754, 1.723, 10.502], [9.667, 7.594, 5.874], [8.064, 9.692, 5.358], [3.368, 5.589, 9.621], [0.899, 9.18, 9.118], [7.376, 5.182, 8.368], [8.433, 6.007, 9.404], [1.793, 2.307, 14.492], [3.322, 3.964, 9.87], [4.461, 6.6, 20.564], [4.131, 8.35, 22.375], [2.983, 10.1, 21.949], [6.94, 4.85, 22.329], [8.698, 3.003, 16.754], [9.384, 8.353, 22.372], [6.983, 10.104, 20.37], [0.633, 1.266, 18.775], [0.319, 1.351, 20.843], [0.542, 8.447, 18.606], [5.576, 4.85, 20.851], [8.334, 8.163, 17.867], [2.986, 3.1, 21.947], [1.688, 4.856, 22.325], [3.39, 10.239, 16.766], [6.989, 6.594, 20.368], [6.24, 2.637, 16.509], [7.306, 10.054, 18.194], [4.459, 3.1, 20.556], [4.457, 10.103, 20.565], [9.71, 6.604, 20.559], [1.686, 1.351, 22.315], [9.384, 4.856, 22.376], [2.023, 10.081, 18.287], [5.912, 8.431, 18.701], [8.239, 6.601, 21.952], [5.574, 1.353, 20.854], [9.382, 1.346, 22.371], [8.237, 3.102, 21.957], [9.798, 1.716, 14.98], [1.733, 3.104, 20.363], [2.168, 3.144, 18.349], [4.454, 5.015, 16.772], [6.989, 3.101, 20.371], [3.045, 5.098, 18.305], [9.709, 3.105, 20.567], [8.398, 1.295, 18.516], [9.967, 1.351, 17.138], [9.703, 10.101, 20.554], [6.942, 8.35, 22.321], [10.0, 4.634, 16.996], [1.733, 10.098, 20.362], [1.738, 6.6, 20.363], [7.222, 3.075, 18.214], [7.038, 6.626, 18.264], [4.128, 1.355, 22.375], [3.726, 3.014, 13.865], [2.986, 6.6, 21.95], [3.14, 1.342, 18.598], [4.604, 1.371, 17.049], [1.784, 6.695, 18.216], [3.646, 3.142, 16.968], [0.566, 4.808, 18.734], [9.03, 7.613, 15.004], [0.324, 4.855, 20.848], [0.779, 3.021, 16.912], [1.69, 8.353, 22.319], [10.41, 4.451, 14.847], [3.078, 8.242, 18.261], [8.237, 10.1, 21.951], [6.94, 1.355, 22.33], [9.91, 8.513, 16.518], [8.321, 5.079, 18.042], [4.13, 4.846, 22.37], [0.323, 8.354, 20.844], [5.572, 8.352, 20.851], [0.233, 6.523, 16.81], [5.874, 1.372, 18.732], [5.817, 4.737, 18.578], [8.69, 10.296, 16.499], [0.788, 10.267, 16.595], [4.221, 1.354, 14.941], [7.55, 1.44, 15.208], [5.79, 6.598, 16.701], [6.075, 10.28, 16.612], [0.034, 10.199, 11.942], [2.446, 0.073, 14.797], [10.313, 6.511, 13.912], [4.674, 8.502, 16.758], [1.087, 8.169, 15.005], [4.484, 4.468, 14.891], [2.968, 6.542, 16.155]]}, "notes_on_the_results": {"known_limit": "Where our DFT code holds a lanthanide's 4f shell in the core, it uses pslibrary's PAW files with an added f projector. That projector was set by agreement with VASP, so a repeat in VASP isn't wholly independent. "}, "run_times": ["melt and quench of 2 cells with the learned potential PET-MAD, 64 runs (154 atoms): 1,906 to 5,126 s each on 4 vCPUs (AMD EPYC, Intel Xeon).", "r²SCAN relaxation in our DFT code, 128 runs (154 atoms): 114 to 823 s each on 16 vCPUs (AMD EPYC, Intel Xeon).", "HSE06 single point in our DFT code, 4 runs (154 atoms): 477 to 564 s each on 16 vCPUs (AMD EPYC)."]}